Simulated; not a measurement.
{"formula": "CuMn(PO4)2", "space_group": "P1", "property": "magnetic ground state among collinear orders", "method": {"name": "r²SCAN+U (U = 3 eV on Cu and 1.7 eV on Mn)", "program": "dft", "known_error": "On oxides and halides with a U in our tests, it told rightly whether a magnet has a net moment or is an antiferromagnet in 158 of 184, missed measured ordered moments by 0.3 μB on average, and gave an order to 10 of 11 that really have none. Its competing phases and elements may have used any of our builds. Put on one zero, their energies agreed within 0.13 meV per atom in nine of ten, but about one magnetic run in fifty ended in another state."}, "notes": ["The moments are spins alone, and a site's is that within a sphere whose radius is about 0.4 of its atom's shortest bond.", "A label such as Cu1 counts that element's sites, in the structure's order.", "In our tests on ten oxides and oxychlorides of divalent Cu, the gap in r²SCAN with a U missed measured ones by 0.4 eV on average, and was from 1.0 too narrow to 0.4 too wide.", "Where Cu is beyond divalent, the gap and the moments can be false: r²SCAN with a U gave both to LaCuO₃, whose films are paramagnetic metals (Wang et al., arXiv:2504.07369, 2025).", "With a U, an order of the d orbitals can distort a crystal far more than it really does."], "caution": "Some of these results are doubtful; see the notes after them.", "structure": {"cell": {"a": 8.148, "b": 8.249, "c": 8.369, "alpha": 118.14, "beta": 91.77, "gamma": 118.62}, "sites": [["Cu", "1a", 0, 0, 0], ["Cu", "1a", 0.1312, 0.7069, 0.8477], ["Cu", "1a", 0.4979, 0.9973, 0.4962], ["Mn", "1a", 0.3546, 0.2862, 0.647], ["Mn", "1a", 0.6398, 0.7148, 0.3585], ["Mn", "1a", 0.853, 0.2817, 0.1427], ["P", "1a", 0.0421, 0.7865, 0.5313], ["P", "1a", 0.2416, 0.4838, 0.0335], ["P", "1a", 0.4629, 0.2258, 0.2606], ["P", "1a", 0.5367, 0.7972, 0.7551], ["P", "1a", 0.7482, 0.5165, 0.9701], ["P", "1a", 0.9375, 0.2097, 0.462], ["O", "1a", 0.0106, 0.5716, 0.3661], ["O", "1a", 0.033, 0.8031, 0.7181], ["O", "1a", 0.0602, 0.2924, 0.0347], ["O", "1a", 0.1108, 0.1967, 0.5122], ["O", "1a", 0.2059, 0.6322, 0.0079], ["O", "1a", 0.256, 0.9769, 0.5646], ["O", "1a", 0.2711, 0.0946, 0.1027], ["O", "1a", 0.2984, 0.35, 0.8732], ["O", "1a", 0.3828, 0.8407, 0.8055], ["O", "1a", 0.3886, 0.6288, 0.2404], ["O", "1a", 0.4325, 0.1694, 0.4169], ["O", "1a", 0.4863, 0.5679, 0.6938], ["O", "1a", 0.5587, 0.475, 0.3692], ["O", "1a", 0.5792, 0.8417, 0.5925], ["O", "1a", 0.5906, 0.3441, 0.7656], ["O", "1a", 0.6141, 0.1749, 0.189], ["O", "1a", 0.6587, 0.6055, 0.1177], ["O", "1a", 0.725, 0.9988, 0.4052], ["O", "1a", 0.7369, 0.9641, 0.928], ["O", "1a", 0.8024, 0.3751, 0.9963], ["O", "1a", 0.8982, 0.8343, 0.4769], ["O", "1a", 0.9195, 0.7131, 0.977], ["O", "1a", 0.9345, 0.3977, 0.6119], ["O", "1a", 0.9487, 0.1951, 0.271]], "relaxed_in": "r²SCAN+U (U = 3 eV on Cu and 1.7 eV on Mn)", "starting_structure": "a calculated one from the Alexandria database"}, "values": {"magnetic_order": "antiferromagnetic", "kind_of_order_is_decided_in_this_method": true, "net_moment_μB_per_formula_unit": 0.0, "site_moments_μB": {"Cu1": [0.79, -0.79], "Cu2": [0.79, -0.79], "Cu3": [0.76, -0.76], "Mn1": [2.52, -2.52], "Mn2": [2.48, -2.48], "Mn3": [2.58, -2.58], "O5": [0.04, -0.04], "O20": [0.04, -0.04], "O4": [0.03, -0.03], "O12": [0.04, -0.04], "O18": [0.04, -0.04], "O22": [0.05, -0.05], "O2": [0.05, -0.05], "O7": [0.05, -0.05]}, "list_of_orders": [{"order": "the ground state's order (spins opposed in none of the Cu3–Mn2 pairs at 2.87 Å, none of the Cu1–Cu2 pairs at 2.88 Å, none of the Cu3–Mn1 pairs at 2.92 Å, all of the Mn2–Mn3 pairs at 4.37 Å, all of the Cu2–Cu3 pairs at 4.84 Å and none at 4.86 Å)", "energy_meV_per_magnetic_atom": -3.8}, {"order": "spins opposed in none of the Cu3–Mn2 pairs at 2.87 Å, all of the Cu1–Cu2 pairs at 2.88 Å, none of the Cu3–Mn1 pairs at 2.92 Å, all of the Mn2–Mn3 pairs at 4.37 Å, all of the Cu2–Cu3 pairs at 4.84 Å and none at 4.86 Å", "energy_meV_per_magnetic_atom": -2.7}, {"order": "spins opposed in none of the Cu3–Mn2 pairs at 2.87 Å, none of the Cu1–Cu2 pairs at 2.88 Å, all of the Cu3–Mn1 pairs at 2.92 Å, all of the Mn2–Mn3 pairs at 4.37 Å, all of the Cu2–Cu3 pairs at 4.84 Å and all at 4.86 Å", "energy_meV_per_magnetic_atom": -2.5}, {"order": "spins opposed in all of the Cu3–Mn2 pairs at 2.87 Å, all of the Cu1–Cu2 pairs at 2.88 Å, none of the Cu3–Mn1 pairs at 2.92 Å, all of the Mn2–Mn3 pairs at 4.37 Å, none of the Cu2–Cu3 pairs at 4.84 Å and all at 4.86 Å", "energy_meV_per_magnetic_atom": -1.6}, {"order": "parallel spins", "energy_meV_per_magnetic_atom": 0}, {"order": "Cu opposed to Mn (spins opposed in all of the Cu3–Mn2 pairs at 2.87 Å, none of the Cu1–Cu2 pairs at 2.88 Å, all of the Cu3–Mn1 pairs at 2.92 Å, none of the Mn2–Mn3 pairs at 4.37 Å, none of the Cu2–Cu3 pairs at 4.84 Å and none at 4.86 Å)", "energy_meV_per_magnetic_atom": 1.5}]}, "ground_state": {"method": "r²SCAN+U", "program": "dft", "energy_above_hull_meV_per_atom": 70}, "notes_on_the_results": {"notes": ["By their coarse meshes of k-points, the list's energies can be several meV off.", "The crystal's relaxation began in space group R3 with 36 atoms in the primitive cell, and didn't keep that symmetry.", "Another structure of this formula, one from the Materials Project in space group P2_1/m, lies 18 meV per atom below the crystal.", "Spins are parallel out to 4.35 Å, and opposed in all of the Mn2–Mn3 pairs at 4.37 Å and in all of the Cu3–Mn3 pairs at 4.82 Å.", "This is the lowest state found from 65 collinear starts. The list's distances and energies, per Cu or Mn atom, are from rougher runs with fewer k-points, on the structure relaxed from parallel spins. With the full k-points, and relaxed only where that promised a gain, this state lies 3.8 meV per Cu or Mn atom below parallel spins. Relaxing this order promised next to no gain, so its structure is the one to which the parallel start relaxed. The list leaves out further states, from −2.2 up.", "The electrons with a U may settle in several states, and this is the lowest that a search found in this cell. The orbitals with a U have less symmetry than the starting structure, and the atoms were free to follow. A run that starts from free atoms' orbitals, with high parallel spins, ends instead in a metal. That lies 17 meV per atom above the lowest state that a search of the orbitals finds, with both on a starting guess that a learned potential had relaxed and DFT hadn't."]}}